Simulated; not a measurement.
{"formula": "Ti2RhAl", "space_group": "I4/mmm", "property": "Bader charges", "method": {"name": "r²SCAN, with Bader's analysis of the density", "program": "our DFT code", "known_error": "In our tests on over 100 crystals, our DFT code's and VASP's mean charges of an element differed by 0.01 e in the median, and by about 0.3 e at most, in perchlorates, where our DFT code's match a calculation with all the electrons."}, "notes": ["Sites are numbered by element in the order of the structure's list, and are given only where an element's atoms differ by 0.05 e or more.", "A Bader charge is not an oxidation state: in a salt it's usually smaller, and in an alloy it also counts how the atoms share the space.", "Our own script averages the atoms' charges, and gives any maximum of the density on a bond between two like atoms of a non-metal or metalloid to those atoms.", "Electrons between the atoms, as in an electride, count as an atom's unless the density has a maximum there.", "The remaining notes are on the crystal's structure and ground state.", "r²SCAN can give a metal moments that are too large, or that the real one lacks, and can choose the wrong order."], "values": {"mean_charges_e": {"Ti": 0.69, "Rh": -2.0, "Al": 0.63}, "charges_of_unlike_sites_e": {"Ti1": 0.4, "Ti2": 0.97}, "mean_basin_volumes_Å3": {"Ti": 13.3, "Rh": 22.3, "Al": 12.3}}, "structure": {"cell": {"a": 4.24, "c": 13.612}, "sites": [["Ti", "4c", 0, 0.5, 0], ["Ti", "4e", 0, 0, 0.1319], ["Rh", "4d", 0, 0.5, 0.25], ["Al", "4e", 0, 0, 0.3596]], "relaxed_in": "r²SCAN", "starting_structure": "a calculated one from the Alexandria database"}, "ground_state": {"method": "r²SCAN", "program": "our DFT code", "energy_above_hull_meV_per_atom": 64, "magnetic_order": "antiferromagnetic"}, "run_times": {"this_property": ["Our DFT code, r²SCAN single point with Bader charges (8 atoms, 800 k-points, spin-polarised): 45 s on 16 vCPUs (Intel Xeon)."]}}